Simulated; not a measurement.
{"material": "amorphous Al₆₂Si₂₈Zr₁₀ oxide", "family": "amorphous high-κ oxides", "design": {"base": "Al", "second": "Si", "second_percent": 28, "third": "Zr", "third_percent": 10, "fourth": null, "fourth_percent": 0, "nitrogen": 0}, "nominal_atomic_percent": {"Al": 23.05, "O": 62.83, "Si": 10.41, "Zr": 3.72}, "method": "One cell of this glass, which learned potentials quenched from the melt and DFT then relaxed. One cell's values scatter about the glass's. Springs kept the hot anions from pairing. So fast a quench leaves more disorder than a real glass has, and the composition may really crystallise or unmix. VASP then calculated the cells in r²SCAN+rVV10 at one k-point, without spin. A cell counts as relaxed if no force is over 0.15 eV/Å. A learned potential proposes how the ions follow a strain or a field, and directions in which it slides are pinned. That can leave one cell's modulus a fifth too high. The moduli are Voigt's averages, an upper bound. Neighbours are counted within 1.32 times the cation's usual distance to its three nearest anions, and their means are over the cations. The mean bond length averages each kind of bond's median. The formation energy is from the elements' crystals and molecules, whose runs had their own cutoff and k-meshes, with no correction. The electrons' responses are plain r²SCAN's. The spectrum is of independent electrons on a finer mesh, with the empty bands raised by HSE06's shift. Tauc's line is fitted where α is 30,000 to 200,000 per cm, and no gap is given where it ends well below the cells' lowest transitions. The index is at 633 nm, from ε∞ in a finite field, with that spectrum's dispersion.", "check_against_measurements": {"summary": "Against measurements on dense films and bulk glasses of oxides and oxynitrides, this method's mean error, and its root-mean-square error in a change, were: density 1% low and 5% (45 cases); Young's modulus 18% low and 21% (29 cases); index 1% high and 3% (34 cases); dielectric constant κ 3% low and 37% (76 cases); Tauc gap 13% low and 23% (31 cases, and 1 with no value). Over amorphous materials of all sorts, they were 1% high and 2% for 50 bond lengths, and 1% high and 13% for 53 coordination numbers. No formation energy or thermal conductivity was compared.", "properties": {"density": {"bar": "met", "least_change_taken_as_resolved": "12%"}, "Young's modulus": {"bar": "missed, with an error in a change of 21% (23% among films), against a bar of 11% and 64% for predicting no change", "least_change_taken_as_resolved": "26%"}, "refractive index": {"bar": "missed, with an error in a change of 4.1% among films, against a bar of 3.5% and 19% for predicting no change", "least_change_taken_as_resolved": "7%"}, "dielectric constant κ": {"bar": "missed, with an error in a change of 37% (45% among films), against a bar of 15% and 90% for predicting no change", "least_change_taken_as_resolved": "57%"}, "Tauc gap": {"bar": "missed, with an error in a change of 23%, against a bar of 9% and 39% for predicting no change", "least_change_taken_as_resolved": "26%"}, "mean bond length": {"bar": "missed, with an error in a change of 2.7% among films, against a bar of 2% and 22% for predicting no change", "least_change_taken_as_resolved": "4%"}, "mean coordination number": {"bar": "missed, with an error in a change of 13% (15% among films), against a bar of 10% and 69% for predicting no change", "least_change_taken_as_resolved": "17%"}}}, "atoms_in_the_cell": {"Al": 24, "O": 64, "Si": 11, "Zr": 3}, "density_g_per_cm3": 2.978, "youngs_modulus_gpa": 96.387, "mean_coordination": 4.368, "mean_bond_length_angstrom": 1.793, "formation_energy_ev_per_atom": -3.129, "bulk_modulus_gpa": 70.291, "shear_modulus_gpa": 37.904, "failures": [], "structure_from_the_learned_potential": {"cubic_cell_side_angstrom": 10.803, "positions_angstrom": {"Al": [[1.087, 5.49, 5.158], [8.123, 7.827, 0.806], [4.126, 9.732, 2.767], [7.915, 2.506, 5.005], [4.513, 5.755, 7.109], [5.174, 1.58, 4.204], [5.659, 1.764, 9.7], [3.956, 6.894, 4.494], [9.611, 2.493, 7.413], [9.443, 5.657, 7.059], [8.274, 8.283, 6.426], [8.277, 1.042, 2.885], [3.728, 4.189, 4.18], [7.155, 4.901, 3.072], [5.889, 5.342, 0.614], [2.5, 0.011, 4.792], [1.055, 7.523, 10.675], [7.359, 4.857, 8.471], [1.618, 6.601, 8.055], [1.244, 8.439, 4.125], [4.068, 7.243, 10.027], [2.83, 9.828, 7.946], [6.736, 5.621, 5.508], [6.35, 7.833, 2.76]], "O": [[6.204, 5.116, 7.153], [7.555, 1.009, 1.246], [5.614, 0.051, 10.481], [9.122, 2.531, 3.578], [2.767, 2.53, 7.285], [4.752, 7.457, 6.206], [3.507, 5.632, 3.083], [1.008, 9.711, 5.411], [4.16, 5.928, 0.456], [0.935, 10.577, 7.884], [2.483, 4.106, 1.369], [6.591, 6.944, 1.127], [9.285, 10.504, 3.124], [4.67, 8.093, 3.374], [3.327, 0.066, 6.545], [8.268, 6.49, 6.057], [2.435, 7.359, 9.548], [1.592, 1.832, 0.074], [9.977, 1.692, 9.013], [4.441, 9.252, 8.239], [3.659, 0.039, 1.343], [7.778, 9.375, 0.098], [8.73, 4.865, 2.392], [5.076, 6.875, 8.615], [10.429, 8.129, 3.696], [8.11, 9.022, 4.9], [4.301, 8.657, 0.195], [6.556, 4.843, 9.946], [6.903, 1.426, 3.969], [1.733, 8.354, 7.412], [8.733, 4.08, 7.524], [2.87, 5.573, 7.488], [4.626, 5.294, 5.248], [2.087, 6.967, 4.729], [4.232, 2.778, 3.28], [1.749, 1.537, 5.073], [0.547, 9.207, 10.533], [1.621, 1.514, 2.538], [10.2, 0.96, 0.739], [1.753, 6.746, 1.304], [7.313, 2.236, 9.542], [6.025, 4.312, 1.964], [2.431, 9.498, 3.444], [9.515, 6.946, 0.304], [2.228, 4.082, 5.169], [0.361, 6.275, 9.419], [10.572, 3.26, 1.654], [8.681, 6.224, 8.649], [4.226, 0.159, 4.04], [0.32, 6.001, 6.7], [2.852, 10.567, 9.63], [6.615, 6.416, 3.88], [4.615, 2.497, 0.041], [10.752, 4.727, 4.058], [6.008, 9.715, 2.099], [8.568, 1.698, 6.325], [4.945, 1.357, 8.228], [0.267, 3.117, 6.691], [8.139, 8.202, 2.528], [7.256, 4.112, 4.714], [9.846, 8.725, 7.088], [9.417, 4.321, 10.247], [6.904, 8.535, 7.441], [4.881, 2.214, 5.775]], "Si": [[4.045, 10.196, 10.699], [5.379, 8.167, 7.579], [9.074, 8.995, 3.622], [0.489, 9.331, 6.907], [4.03, 1.551, 6.972], [2.897, 5.635, 1.54], [6.79, 10.396, 0.814], [0.598, 1.873, 1.41], [9.876, 3.934, 2.988], [1.685, 2.745, 6.083], [9.664, 5.87, 9.924]], "Zr": [[8.901, 2.419, 10.571], [3.323, 2.292, 1.439], [0.666, 0.234, 9.887]]}}, "structure_relaxed_by_dft": {"cubic_cell_side_angstrom": 10.792, "positions_angstrom": {"Al": [[1.097, 5.484, 5.164], [8.107, 7.811, 0.799], [4.121, 9.724, 2.758], [7.912, 2.505, 4.997], [4.505, 5.751, 7.112], [5.175, 1.573, 4.207], [5.662, 1.767, 9.685], [3.96, 6.891, 4.492], [9.602, 2.484, 7.404], [9.433, 5.649, 7.046], [8.261, 8.274, 6.418], [8.273, 1.036, 2.879], [3.74, 4.186, 4.18], [7.15, 4.909, 3.072], [5.876, 5.332, 0.618], [2.49, 0.006, 4.777], [1.051, 7.509, 10.67], [7.353, 4.837, 8.47], [1.618, 6.593, 8.052], [1.244, 8.423, 4.112], [4.062, 7.237, 10.028], [2.816, 9.824, 7.94], [6.718, 5.612, 5.508], [6.342, 7.831, 2.761]], "O": [[6.195, 5.111, 7.156], [7.551, 1.005, 1.24], [5.611, 0.057, 10.465], [9.104, 2.538, 3.558], [2.756, 2.514, 7.281], [4.736, 7.457, 6.204], [3.516, 5.629, 3.085], [1.012, 9.69, 5.4], [4.152, 5.919, 0.461], [0.938, 10.563, 7.871], [2.472, 4.099, 1.374], [6.572, 6.936, 1.129], [9.29, 10.494, 3.121], [4.667, 8.094, 3.377], [3.322, 0.058, 6.527], [8.252, 6.483, 6.051], [2.431, 7.35, 9.544], [1.597, 1.837, 0.075], [9.974, 1.69, 9.001], [4.428, 9.256, 8.241], [3.665, 0.051, 1.341], [7.765, 9.356, 0.08], [8.727, 4.893, 2.399], [5.062, 6.876, 8.609], [10.416, 8.11, 3.694], [8.091, 9.012, 4.89], [4.295, 8.652, 0.205], [6.552, 4.837, 9.946], [6.901, 1.421, 3.962], [1.733, 8.338, 7.405], [8.724, 4.069, 7.513], [2.861, 5.555, 7.478], [4.636, 5.291, 5.248], [2.09, 6.959, 4.728], [4.24, 2.775, 3.283], [1.728, 1.524, 5.071], [0.547, 9.194, 10.535], [1.627, 1.522, 2.543], [10.195, 0.956, 0.745], [1.75, 6.746, 1.316], [7.313, 2.241, 9.523], [6.018, 4.306, 1.971], [2.424, 9.485, 3.425], [9.506, 6.941, 0.301], [2.235, 4.072, 5.159], [0.363, 6.266, 9.406], [10.558, 3.268, 1.645], [8.667, 6.216, 8.634], [4.217, 0.159, 4.036], [0.319, 5.999, 6.696], [2.842, 10.567, 9.623], [6.604, 6.417, 3.881], [4.625, 2.505, 0.038], [10.75, 4.722, 4.063], [6.003, 9.713, 2.096], [8.572, 1.68, 6.307], [4.929, 1.347, 8.227], [0.263, 3.123, 6.682], [8.129, 8.198, 2.516], [7.249, 4.108, 4.709], [9.835, 8.701, 7.076], [9.413, 4.315, 10.236], [6.893, 8.541, 7.428], [4.875, 2.219, 5.772]], "Si": [[4.042, 10.192, 10.684], [5.368, 8.173, 7.576], [9.064, 8.983, 3.615], [0.487, 9.314, 6.897], [4.023, 1.54, 6.964], [2.894, 5.629, 1.546], [6.784, 10.383, 0.805], [0.601, 1.88, 1.413], [9.867, 3.945, 2.982], [1.682, 2.743, 6.072], [9.654, 5.864, 9.91]], "Zr": [[8.903, 2.413, 10.563], [3.33, 2.292, 1.44], [0.668, 0.23, 9.881]]}}, "run_times": ["melt and quench on the learned potential PET-MAD-S 1.6 (with VASP's single points, to correct its pressure), 6 runs (97 to 102 atoms): 6,141 to 10,035 s each on 4 vCPUs (AMD EPYC).", "r²SCAN+rVV10 relaxation in VASP, 6 runs (97 to 102 atoms): 238 to 469 s each on 16 vCPUs (AMD EPYC, Intel Xeon).", "r²SCAN response to a field in VASP, 4 runs (97 to 102 atoms): 707 to 1,367 s each on 16 vCPUs (AMD EPYC, Intel Xeon).", "r²SCAN+rVV10 force constants in VASP, 4 runs (97 to 102 atoms): 519 to 1,084 s each on 16 vCPUs (AMD EPYC).", "r²SCAN+rVV10 elastic constants in VASP, 6 runs (97 to 102 atoms): 589 to 1,252 s each on 16 vCPUs (AMD EPYC, Intel Xeon).", "HSE06 levels in VASP, 4 runs (97 to 102 atoms): 127 to 173 s each on 16 vCPUs (AMD EPYC, Intel Xeon).", "r²SCAN optical spectrum in VASP, 4 runs (97 to 102 atoms): 322 to 684 s each on 16 vCPUs (AMD EPYC, Intel Xeon)."]}